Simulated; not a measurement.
{"formula": "InCl", "space_group": "P2_13", "property": "relaxed structure and ground state", "method": {"name": "PBEsol", "program": "VASP 6.6.1", "in_general": "The crystal is relaxed with density functional theory in VASP, a plane-wave PAW code, using PBEsol, a GGA functional, with spin. DFT starts from a learned potential's guess (PET-MAD or PET-OMat) where that lies near the starting structure, and from the starting structure too where the guess goes far. A few collinear magnetic orders are tried wherever a moment survives, and the relaxation keeps the starting symmetry unless such an order lowers it. All this is at 0 K, for perfectly ordered crystals, without zero-point energy, spin–orbit coupling, a Hubbard U or long-range dispersion forces. VASP gives the energies, forces and stresses, and our own optimiser moves the atoms and the cell, with the stress corrected for the finite cutoff."}, "values": {"volume_Å3_per_atom": 27.38, "density_g_per_cm3": 4.56, "formation_energy_eV_per_atom": -0.815, "band_gap_eV": 1.89, "least_direct_gap_eV": 1.89, "magnetic_order": "none"}, "structure": {"cell": {"a": 12.057}, "sites": [["In", "4a", 0.0346, 0.0346, 0.0346], ["In", "4a", 0.4643, 0.4643, 0.4643], ["In", "12b", 0.0333, 0.7515, 0.7833], ["In", "12b", 0.0313, 0.749, 0.2855], ["Cl", "4a", 0.2069, 0.2069, 0.2069], ["Cl", "4a", 0.8002, 0.8002, 0.8002], ["Cl", "12b", -0.0015, 0.3016, 0.9456], ["Cl", "12b", 0.0095, 0.3027, 0.4413]], "relaxed_in": "PBEsol", "starting_structure": "a measured one from the Crystallography Open Database", "before_relaxation": {"space_group": "P2_13", "cell": {"a": 12.368}, "sites": [["In", "4a", 0.032, 0.032, 0.032], ["In", "4a", 0.469, 0.469, 0.469], ["In", "12b", 0.028, 0.752, 0.778], ["In", "12b", 0.0292, 0.7487, 0.2788], ["Cl", "4a", 0.2029, 0.2029, 0.2029], ["Cl", "4a", 0.7983, 0.7983, 0.7983], ["Cl", "12b", 0.004, 0.304, 0.9472], ["Cl", "12b", 0.0097, 0.3025, 0.45]]}}, "measured": ["Measured at an unlisted temperature: a = 12.368 Å (Acta Crystallographica 20, 905, 1966; COD 2310999). The relaxed volume is 7.4% smaller. In the measured cell, the relaxed fractional coordinates put every atom within 0.11 Å of its measured place."], "notes_on_the_results": {"notes": ["Relaxed InCl: space group P2_13, 64 atoms in the primitive cell, 27.38 Å³ per atom, 4.56 g/cm³", "Neighbours: In1 and In3 have 6 Cl (3 at 2.85 to 2.91 and 3 at 3.30 to 3.49 Å) and 3 In at 3.40 to 3.47 Å [more Cl from 3.60 Å]. In2 has 3 Cl at 2.87 Å and 3 In at 3.40 Å. In4 has 6 Cl at 2.85 to 3.45 Å and 3 In (1 at 3.47 and 2 at 3.48 Å) [1 more Cl at 4.07 Å]. Cl1 has 6 In (3 at 2.92 and 3 at 3.30 Å). Cl2 has 3 In at 2.88 Å. Cl3 has 6 In at 2.85 to 3.42 Å. Cl4 has 6 In (3 at 2.85 to 2.91 and 3 at 3.42 to 3.49 Å).", "Formation energy: −0.815 eV per atom, from tetragonal In (space group I4/mmm) and Cl₂ molecules.", "Magnetism: no moments survive from a start with parallel spins.", "Band gap (PBEsol): 1.89 eV, direct, at a point near k = (0.22, 0, 0.17). Here k is in the reciprocal axes of the conventional cell."]}, "run_times": {"this_calculation": ["The learned potential PET-MAD, first guess at the structure, which DFT may not use (64 atoms): 14 s on 4 vCPUs (AMD EPYC).", "VASP, PBEsol single point (64 atoms, 4 k-points, spin-polarised, light settings): 14 min on 32 vCPUs (Intel Xeon).", "The learned potential PET-OMat, finite-difference Hessian to precondition DFT's relaxation, 2 runs (64 atoms): 13 to 15 s each on 4 vCPUs (AMD EPYC).", "VASP, PBEsol relaxation, 2 runs (64 atoms): 35 min (4 k-points, 5 steps) and 39 min (3×3×3 k-mesh, 3 steps) on 32 vCPUs (AMD EPYC).", "VASP, PBEsol single point with band energies (64 atoms, 2×2×2 k-mesh, bands at 65 k-points): 3.2 h on 32 vCPUs (AMD EPYC).", "Together these used 148 vCPU-hours."]}}